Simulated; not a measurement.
{"formula": "Li2PdSb", "space_group": "F-43m", "property": "relaxed structure and formation energy", "method": {"name": "r²SCAN", "program": "dft", "known_error": "On compounds other than oxides and halides in our tests, it missed measured formation enthalpies by 0.06 eV per atom and volumes by 1.6% on average. Its competing phases and elements may have used one too. Put on one zero, their energies agreed within 0.13 meV per atom in nine of ten, but about one magnetic run in fifty ended in another state."}, "notes": ["A learned potential took the relaxation's first steps, and DFT finished it. No distortion of lower symmetry was looked for, except any that an order of spins or orbitals brings, so the crystal may be unstable against one.", "The values with spin–orbit coupling rest on a further run, with no atom moved. All the others leave it out.", "The hull is built from a list of measured and predicted phases of these elements, in the same method. Most of those were relaxed by a learned potential and then loosely by DFT, which in a few left the potential's cell as it was.", "In our tests the cohesive energies of 22 transition metals missed by 0.4 eV per atom on average, and a compound carries its elements' errors in proportion.", "The states at the Fermi level are averaged over about 0.1 eV.", "A label such as Li1 counts that element's sites, in the structure's order.", "Our list of phases has no other structure of this formula, so none was compared."], "values": {"formation_energy_eV_per_atom": -0.696, "energy_above_hull_meV_per_atom": 0, "cohesive_energy_eV_per_atom": 3.15, "band_gap_eV": 0.0, "states_at_fermi_level_per_eV_per_atom": 0.31, "unenhanced_sommerfeld_coefficient_mJ_per_K2_per_mol_of_atoms": 0.73, "density_g_per_cm3": 6.3, "volume_Å3_per_atom": 15.95, "magnetic_order": "none", "formation_energy_with_spin_orbit_eV_per_atom": -0.693, "band_gap_with_spin_orbit_eV": 0.0, "states_at_fermi_level_with_spin_orbit_per_eV_per_atom": 0.31, "dimensions_of_bonding": 3, "is_polar": false, "nearest_neighbours_Å": {"Li–Li": 2.75, "Li–Pd": 2.75, "Li–Sb": 2.75}, "neighbours": {"Li1": "4 Li at 2.75 Å, 4 Sb at 2.75 Å and 6 Pd at 3.17 Å", "Li2": "4 Pd at 2.75 Å, 4 Li at 2.75 Å and 6 Sb at 3.17 Å", "Pd": "10 Li (4 at 2.75 and 6 at 3.17 Å) and 4 Sb at 2.75 Å", "Sb": "10 Li (4 at 2.75 and 6 at 3.17 Å) and 4 Pd at 2.75 Å"}, "lowest_mixture_of_other_formulas": [{"formula": "Li3Sb", "space_group": "P6_3/mmc", "share_of_atoms": 0.5, "formation_energy_eV_per_atom": -0.742, "structure_is_from": "the Materials Project"}, {"formula": "LiPd2Sb", "space_group": "Fm-3m", "share_of_atoms": 0.5, "formation_energy_eV_per_atom": -0.614, "structure_is_from": "the Materials Project"}], "energy_above_that_mixture_meV_per_atom": -18}, "structure": {"cell": {"a": 6.343}, "sites": [["Li", "4a", 0, 0, 0], ["Li", "4c", 0.25, 0.25, 0.25], ["Pd", "4b", 0.5, 0.5, 0.5], ["Sb", "4d", 0.75, 0.75, 0.75]], "relaxed_in": "r²SCAN", "before_relaxation": {"source": "a calculated one from the Materials Project", "space_group": "F-43m", "cell": {"a": 6.338}, "sites": [["Li", "4a", 0, 0, 0], ["Li", "4c", 0.25, 0.25, 0.25], ["Pd", "4b", 0.5, 0.5, 0.5], ["Sb", "4d", 0.75, 0.75, 0.75]]}}, "notes_on_the_results": {"notes": ["The formation energy is relative to bcc Li, fcc Pd (ferromagnetic in r²SCAN, unlike the real metal; the moments lower it by about 10 meV per atom) and rhombohedral Sb.", "The relaxed crystal is itself among the listed phases, one from the Materials Project, and the Materials Project or the COD lists a sample in its space group.", "No moments survive from a start with parallel spins."]}, "run_times": {"relaxation_and_ground_state": ["r²SCAN single point, 3 runs (4 atoms): from 5 s (5×5×5 k-mesh, spin-polarised) to 5 s (8×8×8 k-mesh, light settings) on 4 vCPUs (AMD EPYC), summing to 15 s.", "r²SCAN relaxation, 2 runs (4 atoms, 4 steps): 7 s (9×9×9 k-mesh) and 10 s (15×15×15 k-mesh) on 4 vCPUs (AMD EPYC).", "r²SCAN single point with band energies (4 atoms, 9×9×9 k-mesh, bands at 132 k-points): 8 s on 4 vCPUs (AMD EPYC).", "r²SCAN single point with density of states (4 atoms, 13×13×13 k-mesh): 8 s on 4 vCPUs (AMD EPYC).", "r²SCAN+SOC single point with density of states (4 atoms, 13×13×13 k-mesh): 7 s on 16 vCPUs (AMD EPYC).", "Together these used 5.1 vCPU-minutes."]}}